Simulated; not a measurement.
{"formula": "WN", "space_group": "P-6m2", "property": "surface energy and work function", "of": {"face": "(1 0 -1 1)", "terminations": ["N, with W at 0.31 Å beneath it as cut", "W, with N at 0.31 Å beneath it as cut"]}, "method": {"name": "r²SCAN on a slab", "program": "dft", "known_error": "In our r²SCAN tests, work functions were 0.2 eV too low on average and up to 0.7 (37 faces of 16 crystals), and five elements' mean surface energies within 21% of measurement; compounds' are untested."}, "notes": ["The surface stress is rough: in our test on one face of a metal, it went from 0.8 to 1.9 N/m with the mesh and the thickness.", "The slab's two sides differ, so its energy and stress are their means, and any pair of numbers is in the order of the terminations.", "The slab is bare and stoichiometric. A learned potential (PET-OMat) chose its cut and starting positions, from which r²SCAN relaxed it, with its middle held. A reconstruction may have been missed, and no other thickness was tried.", "The values leave out spin–orbit coupling.", "The remaining notes are on the crystal's structure and ground state.", "A real form can lie above another if it is made at high pressure or temperature. DFT can also misrank two forms, as r²SCAN puts rutile above anatase, and hcp Co above bcc."], "structure": {"cell": {"a": 2.852, "c": 2.891}, "sites": [["W", "1a", 0, 0, 0], ["N", "1d", "1/3", "2/3", 0.5]], "relaxed_in": "r²SCAN", "starting_structure": "a calculated one from the Materials Project", "slab": {"atoms": 16, "thickness_A": 15.0, "surface_cell": {"a": 2.85, "b": 4.06, "gamma": 69.4}}}, "values": {"mean_surface_energy_J_per_m2": 1.57, "work_function_eV": [4.44, 4.15], "mean_tensile_surface_stress_averaged_over_directions_N_per_m": 4.7, "outer_atoms_move_out_from_slab_middle_A": [{"N": -0.12}, {"W": -0.15}]}, "measured": ["Measured on WN (phase not stated): work function 5 eV (capacitor top electrode material).", "Measured on WN (phase not stated): work function 5 eV."], "ground_state": {"method": "r²SCAN", "program": "dft", "energy_above_hull_meV_per_atom": 326, "magnetic_order": "none"}, "notes_on_the_results": {"notes": ["The cut breaks 27.7 W–N (2.19 Å) and 27.7 W–W (2.85 to 2.89 Å) bonds per nm², for the two new faces together.", "The remaining notes are on the crystal's structure and ground state.", "The crystal lies 326 meV per atom above another structure of this formula, one from OQMD in space group Pm-3m."]}, "run_times": {"this_property": ["The learned potential PET-OMat, first guess at the structure, which DFT may not use (2 atoms): 7 s on 4 vCPUs (AMD EPYC).", "The learned potential PET-OMat, screening and relaxations of candidate slabs, 3 runs (at most 112 atoms): from 27 s (1 face) to 2.0 min (12 faces) on 16 vCPUs (AMD EPYC), summing to 3.0 min.", "r²SCAN relaxation in a fixed cell, 3 runs (cell with vacuum): from 61 s (12 atoms, 169 k-points, 5 steps) to 5.3 min (20 atoms, 104 k-points, 11 steps) on 16 vCPUs (Intel Xeon), summing to 7.8 min.", "r²SCAN single point, 2 runs (cell with vacuum): 38 s (16 atoms, 361 k-points) and 49 s (20 atoms, 209 k-points) on 16 vCPUs (Intel Xeon).", "r²SCAN single point, 4 runs: from 19 s (2 atoms, 9,747 k-points) to 45 s (2 atoms, 12,635 k-points) on 4 vCPUs, summing to 2.1 min.", "Together these used 3.4 vCPU-hours.", "These runs were for 3 cuts of its faces together."]}}